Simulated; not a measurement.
{"formula": "FeRh9Ir2", "space_group": "P4/mmm", "property": "Bader charges", "method": {"name": "r²SCAN, with Bader's analysis of the density", "program": "our DFT code", "known_error": "In our tests on over 100 crystals, our DFT code's and VASP's mean charges of an element differed by 0.01 e in the median, and by about 0.3 e at most, in perchlorates, where our DFT code's match a calculation with all the electrons."}, "notes": ["Sites are numbered by element in the order of the structure's list, and are given only where an element's atoms differ by 0.05 e or more.", "A Bader charge is not an oxidation state: in a salt it's usually smaller, and in an alloy it also counts how the atoms share the space.", "Our own script averages the atoms' charges, and gives any maximum of the density on a bond between two like atoms of a non-metal or metalloid to those atoms.", "Electrons between the atoms, as in an electride, count as an atom's unless the density has a maximum there.", "The values leave out spin–orbit coupling.", "The remaining notes are on the crystal's structure and ground state.", "r²SCAN puts the magnetic metals Cr, Fe and Co too low in energy beside many of their compounds, so one that has been made can seem unstable, most of all where that element is among its competing phases.", "r²SCAN can give a metal moments that are too large, or that the real one lacks, and can choose the wrong order."], "values": {"mean_charges_e": {"Fe": 0.76, "Rh": -0.05, "Ir": -0.16}, "charges_of_unlike_sites_e": {"Rh1": -0.23, "Rh2": 0.06, "Rh3": 0.05, "Rh4": -0.11}, "mean_basin_volumes_Å3": {"Fe": 10.0, "Rh": 13.8, "Ir": 15.2}}, "structure": {"cell": {"a": 3.798, "c": 11.402}, "sites": [["Fe", "1a", 0, 0, 0], ["Rh", "1c", 0.5, 0.5, 0], ["Rh", "2e", 0, 0.5, 0.5], ["Rh", "2h", 0.5, 0.5, 0.3334], ["Rh", "4i", 0, 0.5, 0.1655], ["Ir", "2g", 0, 0, 0.332]], "relaxed_in": "r²SCAN", "starting_structure": "a calculated one from the Alexandria database"}, "ground_state": {"method": "r²SCAN", "program": "our DFT code", "energy_above_hull_meV_per_atom": 24, "magnetic_order": "antiferromagnetic"}, "run_times": {"this_property": ["Our DFT code, r²SCAN single point with Bader charges (24 atoms, 300 k-points, spin-polarised): 2.1 min on 16 vCPUs (AMD EPYC)."]}}